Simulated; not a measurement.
{"formula": "BaYAuTe2S", "space_group": "Cmcm", "property": "orbital make-up of the electronic states", "method": {"name": "r²SCAN+rVV10, with Löwdin's projections of the states", "program": "our DFT code", "known_error": "In our tests on 61 crystals, our DFT code and VASP agreed within 0.05 eV on a centre and 1 point on a share nine times in ten, but another choice of orbitals often changes a share by 10 to 60% of itself, and typically moves a centre by 0.1 eV, or by 0.3 for an early metal's d and 0.7 for a metal's p."}, "notes": ["Our DFT code projects the states on free atoms' orbitals, made orthogonal by Löwdin's method, and our own script averages over energy, so counts and shares are approximate.", "A shell's centre is the mean energy of the middle 80% of its filled states, over all its element's atoms, and its marks are the means around their 10% and 90% points. Its count includes its share of the bonds, so a formally empty shell has one too.", "Energies are from the valence-band top, and states are counted down to −12 eV, or −17 for Ba 5p, Y 4d, Te 5s, Te 5p and S 3p. A shell may have gaps between its marks, so its centre is a mean and needn't be a level. Weight in a distant band can pull a mark far out, and the centre too.", "The shares of the highest filled and the lowest empty state are means over any states that are degenerate with them. Those within 0.3 eV can differ, since a flatter band nearby can outweigh that state.", "The rest of the states lies in shells that aren't named, such as most elements' outer s, or in no orbital, as between the atoms. Most metals' empty p shells aren't projected on, so their neighbours' counts and shares take in part of that weight.", "The empty d shell of Ba is projected on for the shares, and not for the counts.", "The d shells of Ba and Y are wide enough to take in part of the neighbours' states, so their weight in the filled states can be too high.", "These states are calculated without spin–orbit coupling, which would split Au 5d, Ba 5p and Te 5p.", "The remaining notes are on the crystal's structure and ground state.", "Without spin–orbit coupling, a narrow gap in r²SCAN+rVV10 of a compound of Sb, Te, Hg or Tl can be too wide as well as too narrow."], "structure": {"cell": {"a": 4.35, "b": 14.744, "c": 10.708}, "sites": [["Ba", "4c", 0, 0.2715, 0.25], ["Y", "4a", 0, 0, 0], ["Au", "4c", 0, 0.5232, 0.25], ["Te", "8f", 0, 0.3561, 0.5544], ["S", "4c", 0, 0.9311, 0.25]], "relaxed_in": "r²SCAN+rVV10", "starting_structure": "a calculated one from the Open Quantum Materials Database"}, "values": {"filled_shells": {"Ba 5p": {"electrons_per_atom": 6.0, "centre_eV": -13.44, "lower_mark_eV": -14.0, "upper_mark_eV": -12.5}, "Y 4d": {"electrons_per_atom": 1.9, "centre_eV": null, "lower_mark_eV": null, "upper_mark_eV": -1.2}, "Au 5d": {"electrons_per_atom": 9.7, "centre_eV": -4.15, "lower_mark_eV": -5.3, "upper_mark_eV": -1.7}, "Te 5s": {"electrons_per_atom": 1.8, "centre_eV": -10.96, "lower_mark_eV": -11.6, "upper_mark_eV": -8.8}, "Te 5p": {"electrons_per_atom": 4.9, "centre_eV": -2.42, "lower_mark_eV": -4.6, "upper_mark_eV": -0.9}, "S 3p": {"electrons_per_atom": 4.9, "centre_eV": -3.53, "lower_mark_eV": -5.6, "upper_mark_eV": -1.2}}, "shares_within_0.3_eV_of_the_valence_band_top_percent": {"Te 5p": 55, "S 3p": 22, "Au 5d": 17, "Y 4d": 2, "Ba 5d": 1, "the rest": 3}, "shares_within_0.3_eV_of_the_conduction_band_bottom_percent": {"Y 4d": 54, "Ba 5d": 24, "Te 5p": 5, "S 3p": 5, "Au 5d": 4, "the rest": 8}, "shares_of_the_highest_filled_state_percent": {"Te 5p": 55, "S 3p": 26, "Au 5d": 17, "the rest": 2}, "shares_of_the_lowest_empty_state_percent": {"Y 4d": 53, "Ba 5d": 27, "Au 5d": 6, "S 3p": 5, "Te 5p": 3, "the rest": 7}}, "ground_state": {"method": "r²SCAN+rVV10", "program": "our DFT code", "energy_above_hull_meV_per_atom": 73, "magnetic_order": "none"}, "notes_on_the_results": {"notes": ["Part of Y 4d lies far down, among the s bands, which pull its lower mark down to −9.9 eV, and can pull its centre too, which comes out at −3.33 eV, so neither is given as a value.", "The highest energy at which Ba 5p holds most of the states is −13.25 eV, and the next band begins 0.20 eV above that."]}, "run_times": {"this_property": ["Our DFT code, r²SCAN+rVV10 single point with density of states, 2 runs (12 atoms, 147 k-points, 1,014-point k-mesh for the density of states): 46 to 50 s each on 16 vCPUs (AMD EPYC).", "Of these, the runs added for the analysis of the shells (methods run: r²SCAN+rVV10) used 12 vCPU-minutes.", "Of these, the runs added for the analysis of the band edges (methods run: r²SCAN+rVV10) used 13 vCPU-minutes.", "A calculation may also rest on runs that weren't added for it."]}}